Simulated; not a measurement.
{"formula": "Rb2Au2NpTe4", "space_group": "C2/m", "property": "Bader charges", "method": {"name": "r²SCAN+rVV10, with Bader's analysis of the density", "program": "our DFT code", "known_error": "In our tests on over 100 crystals, our DFT code's and VASP's mean charges of an element differed by 0.01 e in the median, and by about 0.3 e at most, in perchlorates, where our DFT code's match a calculation with all the electrons."}, "notes": ["Sites are numbered by element in the order of the structure's list, and are given only where an element's atoms differ by 0.05 e or more.", "A Bader charge is not an oxidation state: in a salt it's usually smaller, and in an alloy it also counts how the atoms share the space.", "Our own script averages the atoms' charges, and gives any maximum of the density on a bond between two like atoms of a non-metal or metalloid to those atoms.", "The values leave out spin–orbit coupling.", "The remaining notes are on the crystal's structure and ground state.", "A partly filled 5f shell has several states in r²SCAN, and a calculation can end in one that is up to 0.1 eV per atom above the lowest, with another gap and another ranking of the magnetic orders. In our tests, r²SCAN's volumes for metals with moments on uranium, plutonium or americium ran from 6% too small to 15% too large.", "The ground state's moments on neptunium are the spins alone, without the orbital moments that spin–orbit coupling brings. The real moments on neptunium, and their order, may be quite different, and in many such metals they vanish.", "DFT can miss strong correlation in the 5f bands of neptunium, so the real states at the Fermi level may be quite different.", "r²SCAN+rVV10 can give a metal moments that are too large, or that the real one lacks, and can choose the wrong order."], "caution": "Some of these results are doubtful; see the notes after them.", "structure": {"cell": {"a": 17.853, "b": 4.566, "c": 7.998, "beta": 110.96}, "sites": [["Rb", "4i", 0.1444, 0, 0.5989], ["Au", "4i", 0.3693, 0, 0.787], ["Np", "2a", 0, 0, 0], ["Te", "4i", 0.1935, 0, 0.1441], ["Te", "4i", 0.4861, 0, 0.2526]], "relaxed_in": "r²SCAN+rVV10", "starting_structure": "a calculated one from the Alexandria database"}, "values": {"mean_charges_e": null}, "ground_state": {"method": "r²SCAN+rVV10", "program": "our DFT code", "energy_above_hull_meV_per_atom": 45, "magnetic_order": "antiferromagnetic", "kind_of_order_is_decided_in_this_method": false}, "notes_on_the_results": {"notes": ["A run for this analysis departs from the ground state's: a moment differs by 0.21 μB. So one of the two isn't converged, or they are in different states. For that reason its figures, which follow, don't count as the crystal's values.", "Bader charges, in e, as each element's mean: Rb +0.79, Au −0.48, Np +1.67 and Te −0.57.", "Where an element's atoms differ, their charges by site are: Te1 −0.44 and Te2 −0.70.", "The atoms' regions have mean volumes, in Å³, of: Rb 28.7, Au 28.7, Np 21.7 and Te 42.0.", "The remaining notes are on the crystal's structure and ground state.", "The magnetic order is undecided, since the lowest states are too close to rank with confidence.", "An earlier run with moments ended about 15 meV per atom below the ground state that is given, in a state of the electrons that the final runs didn't find again. So the crystal's energy is probably too high by about that, and the differences between its magnetic orders are in doubt."]}, "run_times": {"this_property": ["Our DFT code, r²SCAN+rVV10 single point with Bader charges (18 atoms, 180 k-points, spin-polarised): 11 min on 16 vCPUs (Intel Xeon)."]}}